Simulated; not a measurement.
{"formula": "RbNaGe2As2", "space_group": "P3m1", "property": "relaxed structure and formation energy", "method": {"name": "r²SCAN+rVV10", "program": "dft"}, "notes": ["A learned potential took the relaxation's first steps, and DFT finished it. No distortion of lower symmetry was looked for, except any that an order of spins or orbitals brings, so the crystal may be unstable against one.", "The hull is built from a list of measured and predicted phases of these elements, in the same method. Most of those were relaxed by a learned potential and then loosely by DFT, which in a few left the potential's cell as it was.", "A label such as Ge1 counts that element's sites, in the structure's order.", "Our list of phases has no other structure of this formula, so none was compared."], "caution": "Some of these results are doubtful; see the notes after them.", "structure": {"cell": {"a": 3.842, "c": 12.075}, "sites": [["Rb", "1a", 0, 0, 0], ["Na", "1b", "1/3", "2/3", 0.4987], ["Ge", "1c", "2/3", "1/3", 0.3148], ["Ge", "1c", "2/3", "1/3", 0.7727], ["As", "1a", 0, 0, 0.6724], ["As", "1b", "1/3", "2/3", 0.2147]], "relaxed_in": "r²SCAN+rVV10", "before_relaxation": {"source": "a calculated one from the Open Quantum Materials Database", "space_group": "P3m1", "cell": {"a": 3.903, "c": 12.263}, "sites": [["Rb", "1a", 0, 0, 0], ["Na", "1b", "1/3", "2/3", 0.4984], ["Ge", "1c", "2/3", "1/3", 0.3135], ["Ge", "1c", "2/3", "1/3", 0.7717], ["As", "1a", 0, 0, 0.6714], ["As", "1b", "1/3", "2/3", 0.2134]]}}, "values": {"formation_energy_eV_per_atom": -0.358, "energy_above_hull_meV_per_atom": 49, "cohesive_energy_eV_per_atom": 3.06, "band_gap_eV": 0.6, "gap_is_direct": false, "least_direct_gap_eV": 0.63, "density_g_per_cm3": 4.34, "volume_Å3_per_atom": 25.72, "magnetic_order": "none", "dimensions_of_bonding": 3, "is_polar": true, "nearest_neighbours_Å": {"Ge–As": 2.53, "Na–As": 3.05, "Rb–As": 3.41}, "neighbours": {"Rb": "3 As at 3.41 Å [RbAs₃, with angles of 69°; 1 more As at 3.96 Å]", "Na": "3 As at 3.05 Å and 3 Ge at 3.14 Å [1 more As at 3.43 Å]", "Ge1": "3 As at 2.53 Å and 3 Na at 3.14 Å", "Ge2": "3 As at 2.53 Å [GeAs₃ trigonal pyramid]", "As1": "3 Ge at 2.53 Å and 3 Na at 3.05 Å [AsGe₃Na₃ octahedron, angles 78 to 99°]", "As2": "3 Ge at 2.53 Å and 3 Rb at 3.41 Å [AsGe₃Rb₃ octahedron, angles 69 to 99°]"}, "shortest_distances_of_other_pairs_Å": {"Rb–Ge": 3.53, "Rb–Rb": 3.84, "Na–Na": 3.84, "Ge–Ge": 3.84}, "lowest_mixture_of_other_formulas": [{"formula": "Rb2Ge3As3", "space_group": "Pnnm", "share_of_atoms": 0.533, "formation_energy_eV_per_atom": -0.391, "structure_is_by_analogy": true}, {"formula": "Na5GeAs3", "space_group": "P2_1/c", "share_of_atoms": 0.3, "formation_energy_eV_per_atom": -0.517, "structure_is_from": "the Materials Project"}, {"formula": "Rb2GeAs2", "space_group": "Ibam", "share_of_atoms": 0.083, "formation_energy_eV_per_atom": -0.52, "structure_is_by_analogy": true}, {"formula": "Ge", "share_of_atoms": 0.083}], "energy_above_that_mixture_meV_per_atom": 49}, "notes_on_the_results": {"notes": ["With a gap as narrow as this crystal's, r²SCAN+rVV10 can put the wrong valley lowest, as it does in Ge.", "Through its 3 As, Na shares edges with 3 Ge, and corners with 6 Na (Na–As–Na 78°) and 3 Ge. Through its 3 As, Ge1 shares corners with 6 Ge (Ge–As–Ge 99°). Through its 3 As, Ge2 shares edges with 3 Na, and corners with 3 Na and 6 Ge (Ge–As–Ge 99°). That count leaves out Rb.", "The strongest bonds, judged by their lengths, form a three-dimensional network only if contacts that aren't among the listed neighbours are counted too, of which the shortest is Rb–Ge at 3.53 Å.", "The formation energy is relative to bcc Rb, bcc Na, diamond Ge and grey As.", "No moments survive from a start with parallel spins.", "The band gap is indirect, from a point near k = (0.03, 0.03, 0) to a point near k = (0.35, 0, 0.06). The least direct gap lies at Γ. Here k is in the reciprocal axes of the conventional cell.", "At its size, the gap in r²SCAN+rVV10 is typically 20 to 40% too narrow, by our tests, and can be under half the real one."], "on_the_method": {"known_error": "On compounds with a large volume per atom in our tests, it missed measured formation enthalpies by 0.06 eV per atom and volumes by 1.7% on average. Its competing phases and elements may have used any of our builds. Put on one zero, their energies agreed within 0.13 meV per atom in nine of ten, but about one magnetic run in fifty ended in another state."}}, "run_times": {"relaxation_and_ground_state": ["The learned potential PET-MAD, first guess at the structure, which DFT may not use (6 atoms): 11 s on 4 vCPUs (AMD EPYC).", "r²SCAN+rVV10 single point, 2 runs (6 atoms): 18 s (72 k-points, spin-polarised) and 20 s (300 k-points) on 4 vCPUs (Intel Xeon).", "r²SCAN+rVV10 relaxation (6 atoms, 144 k-points, 6 steps): 28 s on 4 vCPUs (Intel Xeon).", "r²SCAN+rVV10 single point with band energies, 3 runs (6 atoms, 192 k-points): from 6 s (bands at 12 k-points) to 20 s (bands at 27 k-points) on 4 vCPUs (Intel Xeon), summing to 39 s.", "Together these used 7.7 vCPU-minutes."]}}